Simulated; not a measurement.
{"formula": "Ba3SnO", "space_group": "Imma", "property": "Seebeck coefficient against doping and temperature", "of": {"carriers": "electrons"}, "method": {"name": "Boltzmann equation at a constant relaxation time, on HSE06's bands with spin–orbit coupling, as our own script fitted them to its levels and r²SCAN's", "program": "The DFT code and BoltzTraP2 26.3.1", "known_error": "In our tests on five undoped semimetals at 300 K, it had the wrong sign in two, and missed the measured coefficients by 8 to 79 μV/K, while it gave another, Fe₂VAl, a false gap of about 1 eV. In later tests with the DFT code on ScAs and WSi₂, whose bands overlap by over 1 eV, it had the right signs, and missed their small coefficients by up to 7 μV/K. In our tests on 16 doped crystals with gaps under 1 eV in r²SCAN, it missed 66 measured coefficients by 20 μV/K in the median, and nine in ten by under 70."}, "notes": ["BoltzTraP2 interpolated the bands from 280 k-points that symmetry leaves distinct, and misses further points near the edges by about 3 meV.", "Each mass is that of one parabolic band with as many electrons and the same conductivity or Seebeck coefficient. Those are of the electrons alone, and count the undoped crystal's own among them.", "The values without an axis are for grains of all orientations side by side.", "While one sign of carrier conducts, the coefficient depends on how the relaxation time changes with energy, and not on its length. The second set of values has scattering in proportion to the density of states, which in doped crystals missed measurements by more, nearly always falling short, and sometimes had the wrong sign.", "Doping only moves the Fermi level in the static crystal's bands, which is crude at 10²¹ per cm³. Phonon drag and polarons are left out, and whether the crystal can be so doped or so heated isn't calculated."], "caution": "Some of these results are doubtful; see the notes after them.", "values": {"net_doping_per_cm3": [1e+18, 1e+19, 1e+20, 1e+21], "seebeck_coefficient_microvolt_per_K": {"300 K": [-24, -132, -69, -34], "600 K": [14, -25, -108, -66], "900 K": [23, 6, -99, -94]}, "seebeck_coefficient_with_scattering_by_density_of_states_microvolt_per_K": {"300 K": [-14, -14, -22, -1], "600 K": [39, 28, -21, -3], "900 K": [43, 40, 2, -10]}, "seebeck_coefficient_by_axis_microvolt_per_K": {"a": {"300 K": [-29, -132, -69, -33], "600 K": [11, -28, -109, -65], "900 K": [19, 2, -102, -93]}, "b": {"300 K": [-23, -132, -71, -35], "600 K": [15, -24, -110, -67], "900 K": [24, 7, -100, -95]}, "c": {"300 K": [-20, -132, -68, -34], "600 K": [17, -22, -106, -66], "900 K": [25, 9, -96, -94]}}, "conductivity_over_relaxation_time_1e18_per_ohm_m_s": {"300 K": [1.3, 2.0, 9.6, 41], "600 K": [4.0, 4.0, 8.6, 42], "900 K": [7.1, 7.0, 9.1, 43]}, "conductivity_over_relaxation_time_by_axis_1e18_per_ohm_m_s": {"a": {"300 K": [1.3, 2.1, 9.6, 42], "600 K": [4.0, 4.0, 8.7, 43], "900 K": [7.0, 7.0, 9.2, 44]}, "b": {"300 K": [1.3, 1.9, 9.3, 41], "600 K": [3.9, 3.9, 8.4, 42], "900 K": [6.9, 6.8, 8.9, 43]}, "c": {"300 K": [1.4, 2.1, 9.8, 41], "600 K": [4.2, 4.2, 8.8, 42], "900 K": [7.3, 7.2, 9.3, 43]}}, "undoped_seebeck_coefficient_microvolt_per_K": {"300 K": 1, "600 K": 19, "900 K": 24}, "undoped_seebeck_coefficient_with_scattering_by_density_of_states_microvolt_per_K": {"300 K": -11, "600 K": 40, "900 K": 44}, "undoped_seebeck_coefficient_by_axis_microvolt_per_K": {"a": {"300 K": -4, "600 K": 16, "900 K": 21}, "b": {"300 K": 1, "600 K": 20, "900 K": 25}, "c": {"300 K": 5, "600 K": 21, "900 K": 27}}, "undoped_conductivity_over_relaxation_time_1e18_per_ohm_m_s": {"300 K": 1.3, "600 K": 4.0, "900 K": 7.1}, "undoped_conductivity_over_relaxation_time_by_axis_1e18_per_ohm_m_s": {"a": {"300 K": 1.3, "600 K": 4.0, "900 K": 7.1}, "b": {"300 K": 1.3, "600 K": 3.9, "900 K": 6.9}, "c": {"300 K": 1.4, "600 K": 4.2, "900 K": 7.3}}, "undoped_carriers_of_each_sign_per_cm3": {"300 K": 3.4e+18, "600 K": 1.6e+19, "900 K": 3.6e+19}, "fermi_level_above_the_conduction_band_bottom_eV": {"300 K": [0.01, 0.04, 0.14, 0.46], "600 K": [0.0, 0.01, 0.12, 0.45], "900 K": [-0.01, 0.0, 0.09, 0.43]}, "conductivity_mass_in_electron_masses": {"300 K": [0.14, 0.16, 0.29, 0.68], "600 K": [0.26, 0.27, 0.34, 0.66], "900 K": [0.35, 0.36, 0.4, 0.65]}, "seebeck_mass_in_electron_masses": {"300 K": [0.34, 0.39, 0.51, 1.1], "600 K": [0.48, 0.48, 0.51, 1.1], "900 K": [0.54, 0.54, 0.57, 1.1]}, "highest_power_factor_over_relaxation_time_1e10_W_per_m_K2_s": {"300 K": 6.2, "600 K": 19, "900 K": 38}, "doping_at_that_power_factor_per_cm3": {"300 K": 4e+19, "600 K": 1e+21, "900 K": 1e+21}, "seebeck_coefficient_at_that_power_factor_microvolt_per_K": {"300 K": -113, "600 K": -66, "900 K": -94}, "with_a_coefficient_of_at_least_100_microvolt_per_K": {"highest_power_factor_over_relaxation_time_1e10_W_per_m_K2_s": {"600 K": 10, "900 K": 22}, "doping_at_that_power_factor_per_cm3": {"600 K": 1e+20, "900 K": 4e+20}, "seebeck_coefficient_at_that_power_factor_microvolt_per_K": {"600 K": -102, "900 K": -100}}, "gap_of_these_bands_eV": 0.02}, "structure": {"cell": {"a": 7.686, "b": 10.868, "c": 7.695}, "sites": [["Ba", "4e", 0, 0.25, 0.0211], ["Ba", "8g", 0.25, 0.5106, 0.25], ["Sn", "4e", 0, 0.25, 0.5002], ["O", "4a", 0, 0, 0]], "relaxed_in": "r²SCAN+rVV10", "starting_structure": "a guess, made by putting other elements into another crystal's structure, and relaxing or resizing it with learned potentials"}, "ground_state": {"method": "r²SCAN+rVV10", "program": "dft", "energy_above_hull_meV_per_atom": 0, "magnetic_order": "none"}, "notes_on_the_results": {"notes": ["The bands are r²SCAN's, corrected by a fit to HSE06's own levels at 48 k-points. Near the edges the fit misses a point that is left out of it by about 10 meV, on average.", "The bands have a gap of 0.02 eV, against next to no gap or overlap in r²SCAN with spin–orbit coupling. A narrow gap or an overlap can change much with the method, and these results with it.", "Within 0.3 eV of their bottom, the conduction bands have minima at a point near k = (0.1, 0, 0.1) (4 valleys) and at a point near k = (0, 0.2, 0) (2 valleys). Here k is in the reciprocal axes of the conventional cell. Near the valence band's top the fit misses one of HSE06's own levels by 31 meV. Valleys with a barrier of under 15 meV between them count as one.", "If the real crystal has a gap, even HSE06 may leave it too narrow or closed, since the structure was relaxed without one, which can move the bonds that set it.", "The undoped crystal's own electrons and holes change the coefficient by 10 μV/K or more up to 10¹⁹ per cm³ at 300 K, up to 10²⁰ at 600 K and up to 10²⁰ at 900 K, and the second set's often at heavier doping and lower temperature too. Those values, of which some even have their sign reversed, hang on the gap, and on giving electrons and holes the same relaxation time.", "The undoped values hang on the gap, and the coefficient above all on the assumption that electrons and holes have the same relaxation time. At 300 K the two sets disagree even in its sign, so the bands alone don't settle it.", "The highest power factor is sought among the dopings of 10¹⁷ to 10²¹ per cm³ that give the coefficient the carriers' own sign, and leave the Fermi level within 0.5 eV of the gap. At 600 and 900 K it is still rising at one of those limits. At 600 and 900 K its coefficient is under 100 μV/K in size, so the carriers' own conduction of heat would leave a poor thermoelectric.", "The remaining notes are on the crystal's structure and ground state.", "The crystal's relaxation began in space group Pnma with 20 atoms in the primitive cell, and ended within 0.03 Å of the higher symmetry of space group Imma.", "The ground state's bands, in r²SCAN+rVV10, touch or overlap only slightly, and that functional can close a real gap."]}, "run_times": {"this_property": ["r²SCAN single point, 2 runs (10 atoms): 15 s (3×3×3 k-mesh) and 52 s (300 k-points) on 4 vCPUs (Intel Xeon).", "r²SCAN single point with band energies, 2 runs (10 atoms, 5×5×5 k-mesh): 11 s (bands at 153 k-points) and 16 s (bands at 370 k-points) on 16 vCPUs (AMD EPYC).", "r²SCAN single point with band energies (10 atoms, 5×5×5 k-mesh, bands at 20 k-points): 34 s on 4 vCPUs (Intel Xeon).", "r²SCAN+SOC single point with band energies, 6 runs (10 atoms, 192 k-points): from 16 s (bands at 10 k-points) to 37 s (bands at 27 k-points) on 16 vCPUs, summing to 3.0 min.", "Gaussian-process model of a hybrid's correction to the bands, 4 runs: 2 to 3 s each on 4 vCPUs (AMD EPYC), summing to 10 s.", "HSE06+SOC single point with band energies, 3 runs (10 atoms, 16 k-points, light settings): from 54 s to 2.2 min (both of those: bands at 12 k-points) on 16 vCPUs, summing to 4.3 min.", "BoltzTraP2, band interpolation and Boltzmann transport (10 atoms, 14 bands, 280 irreducible k-points): 12 s on 4 vCPUs (AMD EPYC).", "BoltzTraP2, band interpolation and search for valleys (10 atoms, 14 bands, 280 irreducible k-points): 8 s on 4 vCPUs (AMD EPYC).", "Together these used 2.2 vCPU-hours."]}}